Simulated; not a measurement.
{"formula": "Ti5B2Sb", "space_group": "I4/mcm", "property": "Mössbauer parameters", "of": {"nucleus": "121Sb"}, "method": {"name": "r²SCAN", "program": "dft", "known_error": "In our tests its isomer shifts missed 16 measured ones by 0.5 mm/s on average, and its quadrupole couplings missed 83 measured ones of various elements, three of them Sb's, by 10% in the median."}, "notes": ["The parameters are for atoms at rest. Velocities are for the γ ray of 37.13 keV. The coupling is eQVzz, for the ground level's tabulated quadrupole moment Q of −543 mb (Stone, IAEA, INDC(NDS)-0833, 2021).", "The hyperfine field rests on the calculated magnetic order, leaves out its orbital and dipolar parts, and isn't given as a value. At Sb in Pd₂MnSb it was 15% too large (Phys. Rev. C 13, OSTI 7362589).", "The isomer shift is against InSb, from the density at the nucleus by a straight line that is fitted to the measured shifts of 16 sites. In our tests that line put InSb itself at +0.47 mm/s, and not at zero. How well it ranks similar crystals hasn't been tested.", "Spin–orbit coupling is left out, which can move the gradients at and beside Sb. In our tests it moved some heavy elements' by next to nothing, and Bi's in Bi₂Se₃ by over half.", "The gradients are those of the magnetic state, whose order, uneven filling of the orbitals or slight distortion can give a site a gradient or an asymmetry that the structure's symmetry forbids.", "The remaining notes are on the crystal's structure and ground state.", "r²SCAN can give a metal moments that are too large, or that the real one lacks, and can choose the wrong order."], "structure": {"cell": {"a": 6.197, "c": 12.165}, "sites": [["Ti", "4c", 0, 0, 0], ["Ti", "16l", 0.1717, 0.6717, 0.1241], ["B", "8h", 0.3889, 0.8889, 0], ["Sb", "4a", 0, 0, 0.25]], "relaxed_in": "r²SCAN", "starting_structure": "a calculated one from the Alexandria database"}, "values": {"sites": {"Sb": {"isomer_shift_mm_per_s": 2.45, "quadrupole_coupling_mm_per_s": -3.96, "Vzz_1e21_V_per_m2": 9.04, "asymmetry": 0, "Vzz_axis": "along c (towards a neighbouring Ti)", "contact_hyperfine_field_T": null}}}, "ground_state": {"method": "r²SCAN", "program": "dft", "energy_above_hull_meV_per_atom": 72, "magnetic_order": "ferromagnetic"}, "notes_on_the_results": {"notes": ["At Sb the calculation gives a contact hyperfine field of −9.4 T, counted as positive along the crystal's net spin moment.", "By Löwdin's projections, Sb's valence shell holds 1.48 s and 3.93 p electrons, of which the p orbital along the axis of Vzz holds 1.25 electrons, and the two across it 1.34 each on average. These counts move charge from anions to cations, so they compare only between sites with like neighbours, and to about 0.03 electron. In our tests an imbalance of under 0.2 electron followed the gradient poorly. In a few test crystals an s electron was worth about −19 mm/s of shift, and a p electron +1."]}, "run_times": {"this_property": ["r²SCAN single point with electric field gradients, 2 runs (16 atoms, spin-polarised): 48 s (392 k-points) and 97 s (864 k-points) on 16 vCPUs (Intel Xeon).", "r²SCAN single point (16 atoms, 8×8×8 k-mesh, spin-polarised): 66 s on 16 vCPUs (Intel Xeon).", "Together these used 56 vCPU-minutes."]}}